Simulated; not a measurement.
{"material": "amorphous Si₇₆Na₂₄ oxide", "nominal_atomic_percent": {"Na": 9.09, "O": 62.12, "Si": 28.79}, "how_its_cells_were_made": "The learned potential PET-MAD-S 1.6 cooled 6 melts of about 100 atoms (starting temperature 3600 to 4400 K) at 79 to 96 K/ps, with its pressure corrected to DFT's, to 45% of their starting temperature, and then to 300 K in a few ps. VASP, in r²SCAN+rVV10 without spin, then relaxed each glass's atoms and volume at 0 K. Springs kept the hot anions from pairing. So fast a quench leaves more disorder than a real glass has, and the composition may really crystallise or unmix.", "cell": "Number 2 of 6. One cell's values scatter about the glass's.", "atoms_in_the_cell": {"Na": 8, "O": 62, "Si": 29}, "structure": {"method": "A learned potential's quench, last relaxed in r²SCAN+rVV10 by our DFT code.", "cubic_cell_side_angstrom": 11.169, "positions_angstrom": {"Na": [[4.46, 6.76, 3.64], [8.79, 0.96, 10.0], [7.22, 6.13, 9.95], [7.91, 9.02, 9.97], [2.36, 4.74, 6.12], [1.28, 0.58, 3.48], [1.34, 4.57, 10.17], [1.6, 8.5, 5.27]], "O": [[8.72, 3.75, 7.39], [4.01, 9.83, 4.25], [7.38, 1.32, 3.99], [7.35, 9.29, 1.18], [0.91, 4.56, 1.5], [9.8, 8.55, 2.12], [6.33, 2.5, 1.92], [2.14, 2.55, 2.95], [10.06, 9.51, 6.3], [6.74, 6.86, 4.79], [3.77, 9.15, 6.75], [3.52, 4.4, 1.56], [0.73, 7.08, 2.28], [10.56, 7.46, 7.88], [6.06, 7.84, 10.73], [3.92, 2.75, 6.62], [5.37, 8.63, 2.4], [8.96, 5.25, 5.03], [9.22, 10.93, 1.17], [11.05, 2.78, 7.85], [4.49, 2.45, 9.17], [8.88, 2.25, 1.0], [3.1, 6.12, 10.81], [2.03, 2.7, 0.21], [6.52, 2.19, 6.73], [6.45, 4.15, 8.51], [9.68, 5.49, 2.13], [2.23, 1.49, 8.2], [10.43, 5.07, 9.03], [0.75, 9.52, 3.54], [11.03, 4.9, 6.49], [3.27, 9.99, 1.73], [8.42, 10.17, 3.59], [3.28, 6.78, 5.74], [9.28, 7.17, 10.19], [7.28, 4.82, 3.22], [9.86, 1.19, 3.34], [7.52, 6.97, 1.78], [5.54, 7.24, 7.17], [6.21, 9.28, 5.69], [6.66, 4.57, 5.89], [8.76, 10.75, 8.34], [8.15, 7.71, 6.78], [0.9, 6.93, 9.88], [0.19, 1.36, 9.89], [0.02, 0.26, 7.43], [5.11, 6.43, 1.47], [0.83, 9.31, 0.92], [6.82, 2.5, 10.51], [5.2, 4.57, 10.7], [5.1, 2.27, 4.35], [7.7, 4.52, 0.71], [9.09, 0.58, 5.8], [0.3, 5.18, 3.99], [10.49, 7.24, 5.34], [3.12, 7.23, 8.4], [4.84, 0.32, 6.14], [0.2, 1.23, 1.28], [2.81, 8.75, 10.52], [2.52, 4.15, 8.33], [5.35, 0.2, 2.63], [2.18, 0.09, 10.98]], "Si": [[4.27, 5.45, 0.56], [8.08, 5.52, 1.95], [2.29, 9.78, 0.46], [6.0, 1.56, 3.2], [0.63, 1.44, 8.31], [8.7, 0.45, 4.25], [10.51, 6.74, 9.34], [7.41, 2.94, 0.81], [8.63, 9.64, 2.03], [0.25, 8.67, 2.32], [4.72, 9.96, 5.72], [3.9, 7.51, 7.02], [0.1, 5.61, 2.41], [6.25, 7.87, 1.14], [5.66, 3.39, 9.73], [9.76, 7.99, 6.6], [2.18, 3.48, 1.71], [9.83, 1.14, 1.72], [6.67, 7.8, 6.14], [7.13, 3.64, 7.13], [1.2, 1.34, 0.01], [9.67, 10.89, 7.08], [10.27, 4.15, 7.72], [3.25, 2.78, 8.14], [5.11, 1.9, 5.94], [4.55, 9.96, 2.7], [7.4, 5.37, 4.71], [10.49, 5.64, 5.17], [2.5, 7.29, 9.88]]}}, "density": {"method": "The volume that VASP's r²SCAN+rVV10 gave after the learned potential's quench.", "known_error": "It was 4% from the measured density (root mean square) in 45 oxide glasses and dense films.", "g_per_cm3": 2.37}, "thermal_conductivity": {"method": "Calculated by the harmonic theory of Allen and Feldman, in r²SCAN+rVV10 without spin, by our plane-wave PAW DFT code. That relaxed the cell's atoms again at its volume, to 0.003 eV/Å, and found its force constants by perturbation theory, at 500 eV and Γ. They were interpolated to 4×4×4 wavevectors, with the long-ranged forces of the Born charges. A mode's diffusivity sums its couplings to the others by the heat flux, and we gave that sum's delta function a Gaussian's standard deviation of 1.4 meV, which is four spacings of the lower half of the modes. The modes have Bose–Einstein statistics, and the structure is frozen at every temperature. Anharmonicity, the long free paths of sound waves, any electrons' heat and a film's interfaces are left out.", "known_error": "It usually reads low, and it failed its check on films. For about 55 bulk oxide glasses at room temperature, it gave a median 0.8 of the measured value, and 0.65 to 1.1 for eight in ten. About a quarter of those were measured as diffusivities, which we multiplied by our own heat capacities. For 19 oxide and nitride films the median was 0.8 too, but that range was 0.5 to 1.6, and it predicted the changes between one laboratory's films no better than assuming none. In–Zn and In–Ga–Zn oxides read 0.45 to 0.75, and no oxide of Hf or Zr could be checked. Other temperatures are nearly unchecked, and the cold values can be much lower still, as Si₃N₄'s was at 100 K.", "at_300_k_w_per_m_k": 0.939, "along_x_y_and_z_at_300_k_w_per_m_k": [0.96, 0.991, 0.866], "by_temperature_w_per_m_k": {"100 K": 0.473, "150 K": 0.654, "200 K": 0.78, "250 K": 0.87, "300 K": 0.939, "400 K": 1.03, "500 K": 1.09, "600 K": 1.13}}, "dielectric_response": {"method": "Perturbation theory in r²SCAN+rVV10 by our DFT code, on a shifted 2×2×2 mesh, with the ions' part from the harmonic modes at Γ. One soft mode can dominate that part in a cell.", "known_error": "These weren't themselves checked against measurements. In 356 oxide cells both constants were a median 2% above those of a method in VASP, whose static constant erred by about 25% against measured oxides. That one was 1.6 to 1.8 times too high for five of nine films with much La or Zr, and only 0.4 to 0.6 of the four highest measured constants, those of Nb₂O₅, SrTa₂O₆, LaLuO₃ and a bismuth borate.", "electronic_dielectric_constant": 2.24, "static_dielectric_constant": 5.13, "mean_born_charges_e": {"Na": 1.08, "O": -1.63, "Si": 3.18}}, "run_times": ["r²SCAN+rVV10 relaxation, perturbation theory with a field and Allen–Feldman sums in our DFT code (99 atoms): 337 s on 16 vCPUs (AMD EPYC)."]}